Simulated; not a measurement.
{"formula": "Rb2KRhF6", "space_group": "Fm-3m", "property": "Bader charges", "method": {"name": "r²SCAN, with Bader's analysis of the density", "program": "our DFT code", "known_error": "In our tests on over 100 crystals, our DFT code's and VASP's mean charges of an element differed by 0.01 e in the median, and by about 0.3 e at most, in perchlorates, where our DFT code's match a calculation with all the electrons."}, "notes": ["A Bader charge is not an oxidation state: in a salt it's usually smaller, and in an alloy it also counts how the atoms share the space.", "Our own script averages the atoms' charges, and gives any maximum of the density on a bond between two like atoms of a non-metal or metalloid to those atoms.", "The remaining notes are on the crystal's structure and ground state.", "In our tests on compounds of Rh, Ir, Pd, Pt or Au with oxygen or a halogen, the gap in r²SCAN was typically 30 to 50% narrower than HSE06's, which may itself be too wide."], "values": {"mean_charges_e": {"Rb": 0.92, "K": 0.89, "Rh": 1.65, "F": -0.73}, "mean_basin_volumes_Å3": {"Rb": 27.0, "K": 17.0, "Rh": 11.7, "F": 15.6}}, "structure": {"cell": {"a": 8.902}, "sites": [["Rb", "8c", 0.25, 0.25, 0.25], ["K", "4a", 0, 0, 0], ["Rh", "4b", 0.5, 0.5, 0.5], ["F", "24e", 0.2776, 0, 0]], "relaxed_in": "r²SCAN", "starting_structure": "a measured one from the Crystallography Open Database"}, "ground_state": {"method": "r²SCAN", "program": "our DFT code", "energy_above_hull_meV_per_atom": 0, "magnetic_order": "none"}, "run_times": {"this_property": ["Our DFT code, r²SCAN single point with Bader charges (10 atoms, 6×6×6 k-mesh): 6 s on 4 vCPUs (AMD EPYC)."]}}